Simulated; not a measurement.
{"formula": "Mn2SnF6", "space_group": "C2/m", "property": "magnetic ground state among collinear orders", "method": {"name": "r²SCAN+U (U = 1.7 eV on Mn)", "program": "dft", "known_error": "On oxides and halides with a U in our tests, it told rightly whether a magnet has a net moment or is an antiferromagnet in 158 of 184, missed measured ordered moments by 0.3 μB on average, and gave an order to 10 of 11 that really have none. Its competing phases and elements may have used any of our builds. Put on one zero, their energies agreed within 0.13 meV per atom in nine of ten, but about one magnetic run in fifty ended in another state."}, "notes": ["The moments are spins alone, and a site's is that within a sphere whose radius is about 0.4 of its atom's shortest bond.", "A label such as F1 counts that element's sites, in the structure's order.", "The values with spin–orbit coupling rest on a further run, with no atom moved and the spins started along c. All the others leave it out.", "In our tests on five chlorides and bromides, the gap in r²SCAN with a U was up to 1.5 eV too narrow. We have tested no fluoride, whose gap may be several eV too narrow."], "caution": "Some of these results are doubtful; see the notes after them.", "values": {"magnetic_order": "antiferromagnetic", "kind_of_order_is_decided_in_this_method": true, "net_moment_μB_per_formula_unit": 0.0, "site_moments_μB": {"Mn": [4.21, -4.21], "F1": [0.05, -0.05]}, "with_spin_orbit": {"sizes_of_spin_moments_μB": {"Mn": 4.21}}, "without_it_on_the_same_k_points": {"sizes_of_spin_moments_μB": {"Mn": 4.21}}, "list_of_orders": [{"order": "the ground state's order (spins opposed in none of the Mn–Mn pairs at 3.31 Å, half at 3.40 Å, all at 4.07 Å, half at 5.66 Å and all at 6.61 Å)", "energy_meV_per_magnetic_atom": -6.7}, {"order": "spins opposed in none of the Mn–Mn pairs at 3.31 Å, half at 3.40 Å, all at 4.07 Å, half at 5.66 Å and none at 6.61 Å", "energy_meV_per_magnetic_atom": -6.7}, {"order": "spins opposed in all of the Mn–Mn pairs at 3.31 Å, half at 3.40 Å, all at 4.07 Å, half at 5.66 Å and none at 6.61 Å", "energy_meV_per_magnetic_atom": -5.8}, {"order": "spins opposed in all of the Mn–Mn pairs at 3.31 Å, half at 3.40 Å, all at 4.07 Å, half at 5.66 Å and all at 6.61 Å", "energy_meV_per_magnetic_atom": -5.7}, {"order": "parallel spins", "energy_meV_per_magnetic_atom": 0}]}, "structure": {"cell": {"a": 10.72, "b": 4.071, "c": 7.419, "beta": 118.6}, "sites": [["Mn", "4i", 0.1752, 0, 0.6052], ["Sn", "2a", 0, 0, 0], ["F", "4i", 0.0141, 0, 0.6881], ["F", "4i", 0.2821, 0, 0.4108], ["F", "4i", 0.352, 0, 0.8933]], "relaxed_in": "r²SCAN+U (U = 1.7 eV on Mn)", "starting_structure": "a calculated one from the Alexandria database"}, "ground_state": {"method": "r²SCAN+U", "program": "dft", "energy_above_hull_meV_per_atom": 75}, "notes_on_the_results": {"notes": ["By their coarse meshes of k-points, the list's energies can be several meV off.", "Spins are parallel out to 3.31 Å, and opposed in half of the Mn–Mn pairs at 3.40 Å and in all at 4.07 Å. The spins form (110) layers 1.3 to 2.4 Å apart, two up and two down. The pairs that F bridges at over 140° are Mn–F–Mn at 4.07 Å (151°), all opposed.", "This is the lowest state found from 12 collinear starts. The list's distances and energies, per Mn, are from rougher runs with fewer k-points, on the structure relaxed from parallel spins. With the full k-points, and relaxed only where that promised a gain, this state lies 6.7 meV per Mn below parallel spins. Relaxing this order promised next to no gain, so its structure is the one to which the parallel start relaxed. The list leaves out further states, from −0.1 up."]}}